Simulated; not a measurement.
{"series": "Ions by the loss of Cl from CFₙClBr, in the gas", "what_changes": "the number of F ligands, n", "about": "These values are gathered from the members' own records, and the series may have further members that aren't given here. A pair of members is compared in the methods that have both. The methods disagree on it if two put it in opposite orders, each by more than any stated margin, and it's otherwise too close to tell if one is within that margin. Signs are counted likewise. A percentage is null where the mean size is within the margin. Agreement between methods doesn't show that they're right.", "quantities": [{"quantity": "the threshold at 0 K of dissociative attachment, with the electron on what is lost, in eV", "methods_and_checks": ["A threshold is the least energy that an electron has to bring for the parts at rest, with no barrier or resonance calculated, and a negative one means that the step gives out energy. Single points in PySCF, in a triple-zeta basis with diffuse functions (quadruple zeta for CCSD(T)), on ωB97X-D3(BJ) structures, with a shared spin–orbit shift and, unless the value is vertical, zero-point energy. A member may never have been made. Each ion has the lowest form that any start reached. Other isomers weren't searched for, and may lie lower. Thresholds of attachment aren't checked against measurements."], "members": [{"member": "e⁻ + CClBr → CBr + Cl⁻", "ωB97M-V": -0.16, "PBE0-D3(BJ)": -0.09, "r²SCAN-D4": -0.15, "B2GP-PLYP-D3(BJ)": -0.22, "CCSD(T)": -0.19}, {"member": "e⁻ + CFClBr → CFBr + Cl⁻", "ωB97M-V": -1.04, "PBE0-D3(BJ)": -0.68, "r²SCAN-D4": -0.74, "B2GP-PLYP-D3(BJ)": -0.9, "CCSD(T)": -1.04}, {"member": "e⁻ + CF2ClBr → CF2Br + Cl⁻", "ωB97M-V": -0.1, "PBE0-D3(BJ)": -0.18, "r²SCAN-D4": -0.28, "B2GP-PLYP-D3(BJ)": -0.2, "CCSD(T)": -0.11}], "agreement": {"margin": 0.05, "all methods": {"on_each_member's_sign": {"agree": 3, "disagree": 0}, "on_each_pair's_order": {"agree": 2, "disagree": 1}}, "PBE0-D3(BJ) against ωB97M-V": {"on_each_member's_sign": {"agree": 3, "disagree": 0}, "on_each_pair's_order": {"agree": 2, "disagree": 1}, "mean_difference": 0.117, "mean_absolute_difference_as_percent_of_the_mean_size": 39.2, "mean_absolute_difference_in_changes_between_members_as_percent_of_their_mean_size": 46.8}, "r²SCAN-D4 against ωB97M-V": {"on_each_member's_sign": {"agree": 3, "disagree": 0}, "on_each_pair's_order": {"agree": 2, "disagree": 1}, "mean_difference": 0.0433, "mean_absolute_difference_as_percent_of_the_mean_size": 37.7, "mean_absolute_difference_in_changes_between_members_as_percent_of_their_mean_size": 51.1}, "B2GP-PLYP-D3(BJ) against ωB97M-V": {"on_each_member's_sign": {"agree": 3, "disagree": 0}, "on_each_pair's_order": {"agree": 2, "disagree": 0, "too_close_to_tell": 1}, "mean_difference": -0.00667, "mean_absolute_difference_as_percent_of_the_mean_size": 23.1, "mean_absolute_difference_in_changes_between_members_as_percent_of_their_mean_size": 25.5}, "CCSD(T) against ωB97M-V": {"on_each_member's_sign": {"agree": 3, "disagree": 0}, "on_each_pair's_order": {"agree": 3, "disagree": 0}, "mean_difference": -0.0133, "mean_absolute_difference_as_percent_of_the_mean_size": 3.1, "mean_absolute_difference_in_changes_between_members_as_percent_of_their_mean_size": 3.2}}}, {"quantity": "the threshold at 0 K of dissociative ionisation, in eV", "methods_and_checks": ["A threshold is the least energy that an electron has to bring for the parts at rest, with no barrier or resonance calculated, and a negative one means that the step gives out energy. Single points in PySCF, in a triple-zeta basis with diffuse functions (quadruple zeta for CCSD(T)), on ωB97X-D3(BJ) structures, with a shared spin–orbit shift and, unless the value is vertical, zero-point energy. A member may never have been made. Each ion has the lowest form that any start reached. Other isomers weren't searched for, and may lie lower. The check that follows covers only the members that are marked as within it. On 16 measured thresholds of dissociative ionisation (of halomethanes, three hydrides and three carbonyls), ωB97M-V is off by a mean of 0.25 eV (2.1%), which passes the limit of 3% that was set beforehand, as do its trends."], "members": [{"member": "e⁻ + CClBr → CBr⁺ + Cl + 2 e⁻", "note": "It's within the check.", "ωB97M-V": 12.11, "PBE0-D3(BJ)": 12.34, "r²SCAN-D4": 12.36, "B2GP-PLYP-D3(BJ)": 12.01, "CCSD(T)": 11.96}, {"member": "e⁻ + CFClBr → CFBr⁺ + Cl + 2 e⁻", "ωB97M-V": 12.4, "PBE0-D3(BJ)": 12.48, "r²SCAN-D4": 12.42, "B2GP-PLYP-D3(BJ)": 12.31, "CCSD(T)": 12.36}, {"member": "e⁻ + CF2ClBr → CF2Br⁺ + Cl + 2 e⁻", "note": "It's within the check.", "ωB97M-V": 11.75, "PBE0-D3(BJ)": 11.75, "r²SCAN-D4": 11.72, "B2GP-PLYP-D3(BJ)": 11.67, "CCSD(T)": 11.78}], "agreement": {"margin": 0.05, "all methods": {"on_each_member's_sign": {"agree": 3, "disagree": 0}, "on_each_pair's_order": {"agree": 3, "disagree": 0}}, "PBE0-D3(BJ) against ωB97M-V": {"on_each_member's_sign": {"agree": 3, "disagree": 0}, "on_each_pair's_order": {"agree": 3, "disagree": 0}, "mean_difference": 0.103, "mean_absolute_difference_as_percent_of_the_mean_size": 0.9, "mean_absolute_difference_in_changes_between_members_as_percent_of_their_mean_size": 35.4}, "r²SCAN-D4 against ωB97M-V": {"on_each_member's_sign": {"agree": 3, "disagree": 0}, "on_each_pair's_order": {"agree": 3, "disagree": 0}, "mean_difference": 0.08, "mean_absolute_difference_as_percent_of_the_mean_size": 0.8, "mean_absolute_difference_in_changes_between_members_as_percent_of_their_mean_size": 43.1}, "B2GP-PLYP-D3(BJ) against ωB97M-V": {"on_each_member's_sign": {"agree": 3, "disagree": 0}, "on_each_pair's_order": {"agree": 3, "disagree": 0}, "mean_difference": -0.09, "mean_absolute_difference_as_percent_of_the_mean_size": 0.7, "mean_absolute_difference_in_changes_between_members_as_percent_of_their_mean_size": 3.1}, "CCSD(T) against ωB97M-V": {"on_each_member's_sign": {"agree": 3, "disagree": 0}, "on_each_pair's_order": {"agree": 3, "disagree": 0}, "mean_difference": -0.0533, "mean_absolute_difference_as_percent_of_the_mean_size": 0.6, "mean_absolute_difference_in_changes_between_members_as_percent_of_their_mean_size": 27.7}}}, {"quantity": "the threshold at 0 K of dissociative attachment, with the electron on what remains, in eV", "methods_and_checks": ["A threshold is the least energy that an electron has to bring for the parts at rest, with no barrier or resonance calculated, and a negative one means that the step gives out energy. Single points in PySCF, in a triple-zeta basis with diffuse functions (quadruple zeta for CCSD(T)), on ωB97X-D3(BJ) structures, with a shared spin–orbit shift and, unless the value is vertical, zero-point energy. A member may never have been made. Each ion has the lowest form that any start reached. Other isomers weren't searched for, and may lie lower. Thresholds of attachment aren't checked against measurements."], "members": [{"member": "e⁻ + CClBr → CBr⁻ + Cl", "ωB97M-V": 1.97, "PBE0-D3(BJ)": 1.88, "r²SCAN-D4": 1.8, "B2GP-PLYP-D3(BJ)": 1.82, "CCSD(T)": 1.88}, {"member": "e⁻ + CFClBr → CFBr⁻ + Cl", "ωB97M-V": 1.29, "PBE0-D3(BJ)": 1.44, "r²SCAN-D4": 1.34, "B2GP-PLYP-D3(BJ)": 1.26, "CCSD(T)": 1.22}, {"member": "e⁻ + CF2ClBr → CF2Br⁻ + Cl", "ωB97M-V": 1.15, "PBE0-D3(BJ)": 1.3, "r²SCAN-D4": 1.17, "B2GP-PLYP-D3(BJ)": 1.12, "CCSD(T)": 1.12}], "agreement": {"margin": 0.05, "all methods": {"on_each_member's_sign": {"agree": 3, "disagree": 0}, "on_each_pair's_order": {"agree": 3, "disagree": 0}}, "PBE0-D3(BJ) against ωB97M-V": {"on_each_member's_sign": {"agree": 3, "disagree": 0}, "on_each_pair's_order": {"agree": 3, "disagree": 0}, "mean_difference": 0.07, "mean_absolute_difference_as_percent_of_the_mean_size": 8.8, "mean_absolute_difference_in_changes_between_members_as_percent_of_their_mean_size": 29.3}, "r²SCAN-D4 against ωB97M-V": {"on_each_member's_sign": {"agree": 3, "disagree": 0}, "on_each_pair's_order": {"agree": 3, "disagree": 0}, "mean_difference": -0.0333, "mean_absolute_difference_as_percent_of_the_mean_size": 5.4, "mean_absolute_difference_in_changes_between_members_as_percent_of_their_mean_size": 26.8}, "B2GP-PLYP-D3(BJ) against ωB97M-V": {"on_each_member's_sign": {"agree": 3, "disagree": 0}, "on_each_pair's_order": {"agree": 3, "disagree": 0}, "mean_difference": -0.07, "mean_absolute_difference_as_percent_of_the_mean_size": 4.8, "mean_absolute_difference_in_changes_between_members_as_percent_of_their_mean_size": 14.6}, "CCSD(T) against ωB97M-V": {"on_each_member's_sign": {"agree": 3, "disagree": 0}, "on_each_pair's_order": {"agree": 3, "disagree": 0}, "mean_difference": -0.0633, "mean_absolute_difference_as_percent_of_the_mean_size": 4.3, "mean_absolute_difference_in_changes_between_members_as_percent_of_their_mean_size": 7.3}}}]}